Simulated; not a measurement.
{"formula": "K2SrCd2Se4", "space_group": "C2/m", "property": "refractive index and optical absorption", "method": {"name": "r²SCAN+rVV10 by independent particles, moved to HSE06's gap, without excitons, local fields, phonons or spin–orbit coupling", "program": "dft", "known_error": "In our tests on 54 crystals with direct gaps over 1.2 eV, it missed the refractive index measured below the gap by 3% on average, while Abbe numbers were about a quarter too high, and absorption near the edge was often only half the measured."}, "notes": ["The onsets share the error of HSE06's gap. In our tests on 150 semiconductors to which it gave 1 to 4 eV, HSE06 missed the measured gap by 0.3 eV on average, and was up to about 1 eV too narrow in ionic ones.", "The remaining notes are on the crystal's structure and ground state.", "The gap in r²SCAN+rVV10 is typically 20 to 30% too narrow, by our tests."], "structure": {"cell": {"a": 16.409, "b": 4.331, "c": 8.041, "beta": 110.28}, "sites": [["K", "4i", 0.1214, 0, 0.5474], ["Sr", "2a", 0, 0, 0], ["Cd", "4i", 0.3281, 0, 0.0181], ["Se", "4i", 0.2106, 0, 0.1971], ["Se", "4i", 0.4814, 0, 0.254]], "relaxed_in": "r²SCAN+rVV10", "starting_structure": "a calculated one from the Alexandria database"}, "values": {"refractive_index_at_long_wavelengths": 2.21, "electronic_permittivity": 4.91, "refractive_index_at_589_nm": 2.39, "refractive_index_at_589_nm_by_polarisation": {"along b": 2.38, "nearly perpendicular to the bc plane": 2.39, "at 9° from c": 2.41}, "birefringence_at_long_wavelengths": 0.041, "birefringence_at_589_nm": 0.033, "abbe_number": null, "onset_of_direct_absorption_at_1_per_μm_eV": 2.35, "onset_above_band_gap_eV": 0.23, "onset_of_direct_absorption_at_10_per_μm_eV": 3.53, "direct_absorption_at_589_nm_per_μm": 0, "efficiency_of_an_ideal_solar_cell_0.5_μm_thick_by_direct_absorption_percent": 15.5}, "ground_state": {"method": "r²SCAN+rVV10", "program": "dft", "energy_above_hull_meV_per_atom": 18, "magnetic_order": "none"}, "notes_on_the_results": {"notes": ["Every transition is moved up by 0.50 eV, which makes the least direct gap 2.13 eV, as in HSE06. That is also its band gap, to within 0.02 eV.", "The transition across r²SCAN+rVV10's least direct gap, at Γ, is allowed: its Kane energy 2|p|²/m is 1.18 eV, as a mean over polarisations.", "Some polarisation reaches 1 per μm at 2.16 eV, and at 2.64 eV all of them do, a spread of 0.48 eV. The first polarisation lies at 10° from c and the last at 34° from a, 86° apart.", "Up to 9 eV, the mean ε₂, smoothed by 0.1 eV, has a peak of 8.2 at 5.7 eV.", "The mean index rises by 0.1429 from 656 to 486 nm, for an Abbe number of 9.8, which doesn't count, since the crystal absorbs at or near those wavelengths.", "Sunlight (AM1.5G) offers 12.1 mA/cm² above the band gap of 2.12 eV, of which a film 500 nm thick on a mirror, with no reflection at its front, absorbs 9.3. With only the radiative loss of a perfect absorber with that gap, a film's efficiency would be 15.5%."]}, "run_times": {"this_property": ["HSE06 single point with band energies (9 atoms, 36 k-points, bands at 5 k-points): 30 s on 16 vCPUs (Intel Xeon).", "r²SCAN+rVV10 single point with independent-particle optics (9 atoms, 80 k-points, 40-point k-mesh for the optics, 119 bands, k·p interpolation between the k-points): 56 s on 4 vCPUs (Intel Xeon).", "r²SCAN+rVV10 single point with independent-particle optics (9 atoms, 80 k-points, 1 k-point for the optics, 23 empty bands): 38 s on 4 vCPUs (Intel Xeon).", "Together these used 14 vCPU-minutes."]}}